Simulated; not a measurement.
{"formula": "YTaO4", "space_group": "P2/c", "property": "point defect", "of": {"defect": "N on O's site", "site": ["O", "4g", 0.2683, 0.4367, 0.9925]}, "method": {"name": "r²SCAN supercell at one k-point, searched from several starting structures in PBEsol, relaxed in VASP, given its energies by single points in our DFT code, corrected for its size, and set against HSE06's band edges", "program": "VASP 6.6.1 for the supercells' structures, with our DFT code for their energies, our DFT code for the band edges and the permittivity, and pydefect 0.10.1 for the correction", "known_error": "Twenty-four acceptors' levels were 0.26 eV from measured ones on average, and mostly too deep; formation energies were 0.5 eV off for Schottky and Frenkel pairs, nearly all in halides, and a like calculation of neutral oxygen vacancies was 0.8 eV off. All those tests but the oxygen vacancies' had VASP's energies for the supercells, and not our DFT code's. The cells weren't relaxed again in our DFT code, which would usually change the energies only slightly. A capture's relaxation and emission peak are more sensitive to that."}, "notes": ["The remaining notes are on the crystal's structure and ground state.", "In a wide-gap oxide of Ti, V, Nb, Ta, Mo or W, the gap in r²SCAN is typically 0 to 15% below the measured edge of absorption, by our tests."], "values": {"host_band_gap_eV": 5.67, "stable_charges": [3, 2, 1, 0, -1], "further_charges_may_be_stable": true, "transition_levels": [{"charges": "+3/+2", "above_valence_band_eV": 1.65, "below_conduction_band_eV": 4.02}, {"charges": "+2/+1", "above_valence_band_eV": 1.72, "below_conduction_band_eV": 3.95}, {"charges": "+1/0", "above_valence_band_eV": 1.79, "below_conduction_band_eV": 3.88}, {"charges": "0/-1", "above_valence_band_eV": 1.94, "below_conduction_band_eV": 3.74}], "formation_energy_with_fermi_level_at_valence_band_top_eV": {"+3": null, "+2": null, "+1": null, "0": 2.4, "-1": 4.34}, "formation_energy_with_fermi_level_in_mid_gap_eV": 1.5, "growth_for_these_energies": {"favours_the_defect": "most", "chemical_potentials_from_elements_at_0_K_eV": {"N": -1.03, "O": -3.98}, "in_equilibrium_with": ["N₂ gas at 1000 K and 1 bar", "solid Y₃TaO₇ from the Materials Project", "solid TaN from the Materials Project"]}, "unpaired_electrons": {"+3": null, "+2": null, "+1": null, "0": 1, "-1": 0}, "capture_of_a_carrier": {"charge_before": 0, "captures": "electron", "zero_phonon_line_eV": 3.74, "relaxation_energy_eV": null, "mean_phonon_energy_meV": null, "huang_rhys_factor": null, "classical_barrier_to_nonradiative_capture_eV": null, "emission_peak_if_radiative_eV": null, "emission_width_at_300_K_eV": null}}, "structure": {"cell": {"a": 5.115, "b": 5.459, "c": 5.305, "beta": 96.46}, "sites": [["Y", "2e", 0, 0.234, 0.25], ["Ta", "2f", 0.5, 0.6947, 0.25], ["O", "4g", 0.2512, 0.0841, 0.5994], ["O", "4g", 0.2683, 0.4367, 0.9925]], "relaxed_in": "r²SCAN", "starting_structure": "a measured one from the Crystallography Open Database"}, "ground_state": {"method": "r²SCAN", "program": "our DFT code", "energy_above_hull_meV_per_atom": 0, "magnetic_order": "none"}, "notes_on_the_results": {"notes": ["Charges from +3 to −1 were calculated, in a supercell of 72 atoms whose images lie 9.5 Å apart. There, at one mean-value k-point, away from Γ, VASP relaxed 15 defect structures with PBEsol, and then, with r²SCAN, the best at each charge that the defect held. A relaxation stops, often at its first step in the second functional, once it is predicted to gain under 4 meV more in the first or 8 meV in the second, and that gain is counted. One that runs out of steps may have up to 50 meV left. The size correction (after Kumagai and Oba) uses a static permittivity of 13 to 21 by axis. Of two sites it is on the one that is lowest at a charge of −1, by 0.49 eV in PBEsol. Its other charges were started only there, and on another site its levels may differ.", "Aligned by the mean electrostatic potential, HSE06's valence-band top lies 0.73 eV below r²SCAN's, and its conduction-band bottom 0.38 eV above r²SCAN's, whose gap is 4.56 eV with the supercell's settings. These values leave out spin–orbit coupling, which narrows the ground state's gap by 0.03 eV. Unless it is said below, a deep level stays put while those edges move, so its depth changes by that edge's shift.", "The formation energies and levels are from single points in our DFT code with r²SCAN, at the same k-point, on the structures that VASP relaxed: the perfect cell's and the defect's at charges of +3, +2, +1, 0 and −1. The elements' energies are our DFT code's too, as the chemical potentials are. The structures, the spins, the orbitals that decide which states count and the relaxation that follows a capture are VASP's. So are r²SCAN's own gap and band edges above, and the energy by which the perfect crystal traps a carrier, which therefore compares only roughly with the energies here.", "At a charge of −1, it has 2 Ta at 1.95 to 2.08 Å and 2 Y at 2.32 to 2.44 Å, where O had 2 Ta at 1.98 to 2.21 Å and 2 Y at 2.32 to 2.52 Å. At a charge of 0, with one unpaired electron and 80% of the atoms' spin on one N and one O, it has 2 Ta at 1.98 to 2.16 Å, 1 O at 2.27 Å and 2 Y at 2.44 to 2.55 Å, where O had 2 Ta at 1.98 to 2.21 Å, 2 Y at 2.32 to 2.52 Å and 1 O at 2.46 Å. At a charge of +1, it has 1 O at 1.57 Å and 2 Ta at 1.98 to 2.14 Å, where O had 2 Ta at 1.98 to 2.21 Å and 2 Y at 2.32 to 2.52 Å (of which 2 Y are now 2.79 to 2.82 Å away), and lies 0.6 Å off the site. At a charge of +2, with one unpaired electron and 63% of the atoms' spin on one N, it has 1 O at 1.39 Å and 2 Ta at 2.15 to 2.29 Å, where O had 2 Ta at 1.98 to 2.21 Å and 2 Y at 2.32 to 2.52 Å (of which 2 Y are now 3.07 Å away), and lies 0.9 Å off the site. At a charge of +3, it has 2 O at 1.45 Å, 1 Ta at 2.14 Å and 1 Y at 2.48 Å, where O had 2 Ta at 1.98 to 2.21 Å and 2 Y at 2.32 to 2.52 Å (of which 1 Y is now 3.62 Å away and 1 Ta is now 3.53 Å away), and lies 1.5 Å off the site.", "At a charge of 0 the defect can capture an electron from the conduction-band bottom, which frees 3.74 eV. The energy that the atoms then give to phonons is too sensitive to the small forces that were left on the initial structure, so it isn't given, and nor is what follows from it. Any error in HSE06's gap passes into these energies. The electron is taken from its band's edge, though by this method it first traps itself in this crystal, by 0.49 eV, which would lower the zero-phonon line by as much.", "N₂ and O₂ are taken as no richer than at 1000 K and 1 bar, and all else is at 0 K. With the Fermi level near enough to the valence-band top, or less than 1.33 eV below the conduction-band bottom, its energy is below zero, so it would form until it had pushed the Fermi level back.", "The charges +2, +1 and 0 came out stable by no more than this method's error, so they may not all be stable. No charge more positive than +3 was calculated, though it may reach one, so a level may be missing, and the formation energy too high. Only the nearest neighbours are listed, so longer bonds may be left out. In such a compound of Ta, HSE06's gap may be too wide as well as too narrow, and the levels' depths err with it. The edges' error also passes into the formation energies of charged states, and of those with a shallow or localised carrier.", "With two or more holes, this defect may have a lower structure than the search found, since the atoms around it can then bond or move in more ways than were tried. So the values that this is likeliest to change aren't given, and the others are for the structures that were found."]}, "run_times": {"this_property": ["Our DFT code, r²SCAN single point, 7 runs: from 7 s (12 atoms, 72 k-points) to 47 s (72 atoms, 1 k-point, spin-polarised) on 4 vCPUs, summing to 3.1 min.", "Our DFT code, HSE06 single point with band energies (12 atoms, 40 k-points, bands at 4 k-points): 84 s on 16 vCPUs (Intel Xeon).", "Our DFT code, r²SCAN single point with band energies (12 atoms, 126 k-points, bands at 4 k-points): 8 s on 4 vCPUs (AMD EPYC).", "Our DFT code, r²SCAN DFPT Γ-point phonons, permittivity and Born charges with their ground state (12 atoms, 72 k-points, further k-points of its own for the field's response): 16 s on 16 vCPUs (AMD EPYC).", "pydefect, finite-size charge corrections, 18 runs: 2 to 3 s each on 4 vCPUs, summing to 46 s.", "Its runs, timed or not, include those on the perfect crystal, and any on an element, but not those behind its hull of competing phases."]}}